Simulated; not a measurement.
{"formula": "Mo", "space_group": "Im-3m", "property": "the elastic constants, and the bulk, shear and Young's moduli", "method": {"name": "small strains, starting from the crystal as relaxed in r²SCAN+D3", "program": "our DFT code", "run_in": "r²SCAN+D3", "as_run": ["Our DFT code strained the relaxed crystal, in r²SCAN+D3."], "in_general": "The cell is strained slightly along each independent direction, its atoms are relaxed, and the elastic constants are read from the stresses, in the ground state's own method and magnetic order. The moduli are Hill's means for a dense polycrystal at 0 K. They say how a perfect crystal gives at first, and nothing of when it yields or breaks. Our DFT code, VASP or ABINIT gives the forces and stresses, and our own scripts fit the constants to them. Outside our DFT code they also relax the atoms, and they correct VASP's stress for its cutoff."}, "notes": ["Our DFT code strained the relaxed crystal, in r²SCAN+D3."], "values": {"bulk_modulus_in_GPa": 282, "shear_modulus_in_GPa": 132, "Young's_modulus_in_GPa": 342}, "structure": {"cell": {"a": 3.137}, "sites": [["Mo", "2a", 0, 0, 0]], "relaxed_in": "r²SCAN+D3", "starting_structure": "a measured one from the Crystallography Open Database"}, "notes_on_the_results": {"notes": ["Elastic constants in GPa (atoms relaxed under strains of about 2%): C₁₁ = 509, C₁₂ = 168, C₄₄ = 111.", "A polycrystal, by Hill's mean: bulk modulus 282 GPa, shear modulus 132 GPa, Young's modulus 342 GPa, Poisson's ratio 0.30."]}, "run_times": {"this_calculation": ["Our DFT code, r²SCAN+D3 relaxation in a fixed cell for the elastic constants, 2 runs (1 atom, 30×30×30 k-mesh, 1 step): 5 to 11 s each on 16 vCPUs (AMD EPYC)."]}}